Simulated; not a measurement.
{"material": "amorphous Hf₀.₈Zr₀.₂O₁.₂₂N₀.₅₂ on Ge", "family": "amorphous insulators on silicon, germanium and other cubic channels", "design": {"channel": "Ge", "host": "Hf", "guest": "Zr", "share": 0.2, "nitrogen": 0.3}, "what": "one cell of amorphous Hf₀.₈Zr₀.₂O₁.₂₂N₀.₅₂", "formula": "Hf28Zr7N18O43", "method": "Quenched from the melt with the learned potential PET-MAD, which also gave the vibrations, and relaxed with its cell in r²SCAN (our DFT code). The gap with vibrations is from one snapshot, so its difference from the gap at rest is noisy. A gap is at Γ. It passes over one filled level for every 20 anions, and up to as many empty ones that are spread over fewer than ten atoms. The optical permittivity is from r²SCAN in VASP.", "check_against_measurements": {"summary": "This method failed its check, against internal photoemission from one group on 12 channels and photoemission from seven groups on silicon. Between channels, a change in the insulator's conduction edge over the channel's valence edge was 0.68 eV off (root mean square), where 0.5 was allowed and predicting no change gives 0.70. A change of insulator was 0.69 eV off for electrons, against 0.64, and 0.87 for holes, against 0.92. Without silica, both were about twice as far off as predicting no change. Against internal photoemission, the conduction edges of insulators other than silica lay 0.5 eV too low on silicon, on average, and 0.5 eV too high on germanium. Barriers for holes were 0.7 eV too high on average, and Al₂O₃'s and HfO₂'s on silicon 0.9 to 2.3 eV too high. Nine of the alloy channels weren't compared, SiGe among them. The channel's gap, which the barrier for electrons subtracts, is unchecked, as are the density, the permittivity and the bonds.", "properties": {}}, "caveats": ["By our own rule, a cell is partly crystallised if its cations' strongest Bragg peak is over half a perfect crystal's. Glassy ones have 0.15 to 0.4 of it, and some lie between.", "The hybrid's gaps of these glasses can miss those of real films by about 2 eV either way. Silica's is 9.9 eV against a measured 8.9 (Afanas'ev and Stesmans, 2000)."], "quench_ps": 14.1, "partly_crystallised": false, "density_g_cm3": 8.834, "optical_permittivity_zz": 5.151, "gap_ev": {"r2scan": 3.412, "hse06": 4.248, "dielectric_dependent_pbe0": 4.544, "dielectric_dependent_pbe0_with_vibrations": 4.396}, "cations": {"Hf": {"anions_around": 6.286, "median_bond_angstrom": 2.128}, "Zr": {"anions_around": 6.714, "median_bond_angstrom": 2.173}}, "largest_force_left_ev_angstrom": 0.038, "structure_from_learned_potential": {"lattice_angstrom": [[10.692, 0.0, 0.0], [0.0, 10.692, 0.0], [0.0, 0.0, 10.692]], "sites_fractional": [["Hf", 0.5869, 0.4191, 0.6415], ["O", 0.1966, 0.8194, 0.9115], ["Hf", 0.8468, 0.1224, 0.8661], ["O", 0.5794, 0.5265, 0.4771], ["O", 0.9495, 0.8163, 0.1757], ["O", 0.7416, 0.7202, 0.1206], ["Hf", 0.5433, 0.1258, 0.7681], ["Hf", 0.5369, 0.7046, 0.506], ["Hf", 0.077, 0.909, 0.0745], ["Hf", 0.7223, 0.2139, 0.4383], ["Hf", 0.449, 0.396, 0.1993], ["Hf", 0.0379, 0.8718, 0.7798], ["Hf", 0.0111, 0.4099, 0.8202], ["O", 0.5851, 0.0885, 0.3482], ["O", 0.142, 0.0424, 0.7808], ["O", 0.4168, 0.7722, 0.6484], ["Zr", 0.5637, 0.6599, 0.0372], ["O", 0.7226, 0.508, 0.7162], ["Hf", 0.4345, 0.1543, 0.4621], ["O", 0.8374, 0.6333, 0.3479], ["O", 0.786, 0.3825, 0.4556], ["N", 0.9439, 0.7829, 0.9314], ["O", 0.0878, 0.214, 0.4638], ["O", 0.6222, 0.9858, 0.6654], ["Zr", 0.7448, 0.3901, 0.964], ["N", 0.1715, 0.761, 0.667], ["Hf", 0.7926, 0.8057, 0.2952], ["O", 0.0988, 0.3296, 0.2315], ["O", 0.095, 0.6036, 0.1286], ["Hf", 0.2887, 0.6796, 0.8018], ["O", 0.8793, 0.5323, 0.9219], ["N", 0.6811, 0.0433, 0.9114], ["O", 0.8364, 0.0961, 0.5251], ["N", 0.9162, 0.7768, 0.6479], ["O", 0.4414, 0.9839, 0.8513], ["Hf", 0.0516, 0.655, 0.5616], ["O", 0.1896, 0.5181, 0.8442], ["O", 0.5595, 0.2993, 0.0543], ["N", 0.3622, 0.2595, 0.3161], ["O", 0.3833, 0.5128, 0.0388], ["Hf", 0.7795, 0.8878, 0.0032], ["O", 0.8521, 0.3058, 0.8203], ["O", 0.8954, 0.8985, 0.4177], ["N", 0.0623, 0.3122, 0.9882], ["Hf", 0.7247, 0.4867, 0.3121], ["N", 0.4264, 0.4868, 0.7321], ["N", 0.1757, 0.5021, 0.5249], ["Hf", 0.2027, 0.1919, 0.9055], ["O", 0.6057, 0.3001, 0.8183], ["O", 0.5686, 0.5465, 0.212], ["Zr", 0.5021, 0.9091, 0.2913], ["N", 0.2866, 0.4968, 0.2639], ["O", 0.7934, 0.2244, 0.0528], ["N", 0.4342, 0.7391, 0.9062], ["O", 0.3471, 0.038, 0.5934], ["N", 0.3882, 0.7635, 0.3913], ["N", 0.5756, 0.2302, 0.5746], ["Hf", 0.9918, 0.0637, 0.3947], ["N", 0.3114, 0.2841, 0.0567], ["O", 0.7066, 0.9563, 0.1736], ["O", 0.6031, 0.5057, 0.9405], ["N", 0.1274, 0.2854, 0.7363], ["Hf", 0.3652, 0.8925, 0.0054], ["N", 0.6842, 0.7599, 0.8949], ["Hf", 0.1783, 0.1355, 0.6176], ["Hf", 0.9184, 0.6375, 0.0791], ["Zr", 0.8142, 0.6597, 0.7687], ["N", 0.0889, 0.0608, 0.2223], ["Hf", 0.2048, 0.3656, 0.3891], ["Zr", 0.9739, 0.2007, 0.1355], ["N", 0.9517, 0.0384, 0.9985], ["Hf", 0.5543, 0.8388, 0.7809], ["O", 0.63, 0.308, 0.2763], ["Hf", 0.2717, 0.8617, 0.5239], ["Hf", 0.4469, 0.3808, 0.9119], ["O", 0.8166, 0.4696, 0.1406], ["O", 0.8542, 0.1636, 0.2876], ["Hf", 0.2464, 0.6871, 0.2776], ["N", 0.6405, 0.8332, 0.41], ["O", 0.8886, 0.9945, 0.7369], ["O", 0.2419, 0.8311, 0.1546], ["O", 0.3697, 0.2278, 0.8111], ["O", 0.6692, 0.7504, 0.6456], ["O", 0.4833, 0.8047, 0.1358], ["Zr", 0.6379, 0.1443, 0.1505], ["O", 0.1362, 0.7499, 0.411], ["O", 0.458, 0.0458, 0.131], ["O", 0.3456, 0.0085, 0.3541], ["Hf", 0.1877, 0.4364, 0.0913], ["Hf", 0.2577, 0.4162, 0.6707], ["Hf", 0.7892, 0.9123, 0.584], ["O", 0.9718, 0.5428, 0.6925], ["O", 0.1154, 0.9804, 0.5238], ["O", 0.3065, 0.2771, 0.5511], ["O", 0.2306, 0.0385, 0.0186], ["Zr", 0.2836, 0.1253, 0.195]]}, "structure_after_r2scan": {"lattice_angstrom": [[10.704, -0.222, 0.196], [-0.222, 10.715, 0.004], [0.196, 0.004, 10.786]], "sites_fractional": [["Hf", 0.6037, 0.4096, 0.6319], ["O", 0.1996, 0.8235, 0.9092], ["Hf", 0.854, 0.1197, 0.8742], ["O", 0.5821, 0.5349, 0.4778], ["O", 0.9357, 0.8228, 0.1568], ["O", 0.7325, 0.7014, 0.1232], ["Hf", 0.5036, 0.1236, 0.7259], ["Hf", 0.5336, 0.7064, 0.5227], ["Hf", 0.0755, 0.9131, 0.0504], ["Hf", 0.718, 0.207, 0.4243], ["Hf", 0.447, 0.3812, 0.193], ["Hf", 0.0361, 0.8862, 0.7564], ["Hf", 0.0136, 0.42, 0.8279], ["O", 0.5822, 0.0842, 0.3406], ["O", 0.1516, 0.0446, 0.7725], ["O", 0.4187, 0.7846, 0.6609], ["Zr", 0.5522, 0.6437, 0.0369], ["O", 0.735, 0.504, 0.7114], ["Hf", 0.4313, 0.1612, 0.4415], ["O", 0.8467, 0.6271, 0.3154], ["O", 0.7661, 0.3824, 0.4656], ["N", 0.9485, 0.8182, 0.9156], ["O", 0.0804, 0.2225, 0.472], ["O", 0.6297, 0.9905, 0.6797], ["Zr", 0.7488, 0.3866, 0.983], ["N", 0.1731, 0.7712, 0.6614], ["Hf", 0.7934, 0.8065, 0.2969], ["O", 0.0873, 0.353, 0.24], ["O", 0.0974, 0.6073, 0.1279], ["Hf", 0.285, 0.6979, 0.7998], ["O", 0.8776, 0.5409, 0.9421], ["N", 0.7005, 0.0184, 0.9487], ["O", 0.825, 0.093, 0.5158], ["N", 0.9149, 0.7806, 0.6375], ["O", 0.4509, 0.9857, 0.8594], ["Hf", 0.0609, 0.6579, 0.5622], ["O", 0.1977, 0.5285, 0.8301], ["O", 0.5635, 0.2833, 0.0511], ["N", 0.3432, 0.2556, 0.3085], ["O", 0.3906, 0.5015, 0.0301], ["Hf", 0.7834, 0.8566, 0.0101], ["O", 0.8522, 0.3067, 0.837], ["O", 0.9, 0.899, 0.4117], ["N", 0.0644, 0.3401, 0.9941], ["Hf", 0.7028, 0.484, 0.3236], ["N", 0.4438, 0.4735, 0.7245], ["N", 0.1803, 0.5063, 0.531], ["Hf", 0.1808, 0.191, 0.9132], ["O", 0.5943, 0.2768, 0.7997], ["O", 0.5637, 0.5379, 0.2085], ["Zr", 0.5095, 0.9011, 0.2962], ["N", 0.294, 0.5034, 0.2623], ["O", 0.7989, 0.2162, 0.0583], ["N", 0.4325, 0.7374, 0.9124], ["O", 0.3569, 0.0522, 0.5956], ["N", 0.3959, 0.7666, 0.4053], ["N", 0.5672, 0.2244, 0.5601], ["Hf", 0.9926, 0.0714, 0.3961], ["N", 0.303, 0.2776, 0.0596], ["O", 0.6973, 0.9332, 0.1853], ["O", 0.6101, 0.4924, 0.9399], ["N", 0.1213, 0.2912, 0.7418], ["Hf", 0.3629, 0.8868, 0.0117], ["N", 0.6825, 0.7463, 0.899], ["Hf", 0.1774, 0.1492, 0.6182], ["Hf", 0.9126, 0.6141, 0.1181], ["Zr", 0.8149, 0.6587, 0.7687], ["N", 0.0881, 0.075, 0.2221], ["Hf", 0.2011, 0.374, 0.3893], ["Zr", 0.9786, 0.2182, 0.1418], ["N", 0.9987, 0.0828, 0.9835], ["Hf", 0.5616, 0.842, 0.7939], ["O", 0.6058, 0.3173, 0.2946], ["Hf", 0.2743, 0.8727, 0.5203], ["Hf", 0.4529, 0.3656, 0.9025], ["O", 0.8147, 0.4471, 0.1563], ["O", 0.8629, 0.1733, 0.2932], ["Hf", 0.2696, 0.697, 0.2721], ["N", 0.6457, 0.829, 0.4212], ["O", 0.8915, 0.0091, 0.7282], ["O", 0.2254, 0.8436, 0.155], ["O", 0.3511, 0.2275, 0.8052], ["O", 0.6685, 0.7514, 0.6555], ["O", 0.4515, 0.7739, 0.1566], ["Zr", 0.6384, 0.1066, 0.1055], ["O", 0.1503, 0.7522, 0.4091], ["O", 0.4572, 0.0217, 0.1291], ["O", 0.3466, 0.0019, 0.3576], ["Hf", 0.1939, 0.4458, 0.0951], ["Hf", 0.2657, 0.4222, 0.6721], ["Hf", 0.7875, 0.9127, 0.582], ["O", 0.9794, 0.5609, 0.7099], ["O", 0.1189, 0.9902, 0.5222], ["O", 0.3052, 0.2851, 0.5443], ["O", 0.2393, 0.0362, 0.0127], ["Zr", 0.279, 0.11, 0.1907]]}, "run_times": ["r²SCAN and HSE06 on the channel's crystal in our DFT code (8 atoms): 44 s on 16 vCPUs (Intel Xeon).", "melt, quench and vibrations of the glass with PET-MAD, 6 runs (96 atoms): 1,686 to 1,730 s each on 4 vCPUs (AMD EPYC).", "r²SCAN relaxation of the glass in our DFT code, 6 runs (96 atoms): 181 to 949 s each on 16 vCPUs (AMD EPYC, Intel Xeon).", "levels of the glass in our DFT code, once with HSE06 and twice with dielectric-dependent PBE0, 6 runs (96 atoms): 407 to 654 s each on 16 vCPUs (AMD EPYC, Intel Xeon).", "melt and quench of the insulator on the channel with PET-MAD, 10 runs (228 atoms): 990 to 1,280 s each on 16 vCPUs (AMD EPYC).", "r²SCAN relaxation of the stack in our DFT code, 10 runs (228 atoms): 233 to 1,246 s each on 16 vCPUs (AMD EPYC, Intel Xeon)."]}